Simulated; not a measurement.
{"material": "ZrO2 with In on 3.12% of the cation sites and Nb on 3.12% of the cation sites, stress-free", "series": ["Fluorite oxides with 1 In on cation sites and 1 Nb on cation sites, in a cell of 32 formula units, stress-free: the host changes", "ZrO2 with 1 X on cation sites and 1 Nb on cation sites, in a cell of 32 formula units, stress-free: the element X changes", "ZrO2 with n In on cation sites and n Nb on cation sites, in a cell of 32 formula units, stress-free: the number n changes"], "method": "Plane-wave PAW DFT in our DFT code, with static nuclei, in a neutral periodic cell of 32 formula units, Zr30InNbO64. Structures were searched with the learned potential PET-MAD, which also proposed the steps, and relaxed on r²SCAN+rVV10's forces at the k-point (¼, ¼, ¼). Values in r²SCAN, PBEsol and LDA are each relaxed again in that functional, on its own lattice, and HSE06's are single points on the r²SCAN+rVV10 structures. Energies, gaps and charges are taken on four k-points that include Γ, after a search for lower electronic states, which also tries spin in the main method, and in the others if the gap is narrow. A gap is between the last filled and the first empty level there, a defect's included. The smooth cutoff is centred at 570 eV, or 510 eV in HSE06. The cell's edges are free and its angles held, but for the monoclinic phase's own. The polar phase's long axis is a, its polar and spacer layers alternate along b, and its polar axis is c. Space groups are those of the pure oxides. Each phase was tested for a plateau by relaxing its atoms further, towards 0.001 eV/Å, and then its cell if they moved, and any fall of over 0.5 meV per formula unit was kept. The cations are in one fixed quasi-random arrangement. Coordinations are Hoppe's effective ones, with their weighted bond lengths. The search for the tetragonal phase leans against forms in which Hf and Zr lose their eighth bond, and of two searches for a sevenfold phase, one that keeps it whole is preferred to one that half collapses. Two cells' levels are lined up by the mean electrostatic potential at their O atoms. There is no vibrational, surface or interface energy.", "known_errors": ["The checks against measurements give mean differences, for r²SCAN+rVV10 unless another method is named. Our marks were set beforehand. A value's is in brackets, and changes between compositions or stresses have to be within 50% of their size, with 80% going the right way.", "The polar phase's lattice constants, against measured ones of HfO2 with Ce, Y or Zr and of ZrO2: 0.6% off on 16 values (mark 1%). This met our marks.", "The HSE06 gap, against a film of Hf0.5Zr0.5O2: 6% too high on 1 value (mark 10%). This met our marks.", "The tetragonal phase's energy over the monoclinic's at 0 K, against the heats of that change in hot HfO2 and ZrO2: 28% too high on 2 values (mark 30%); the change is 98% off. This missed our marks.", "Whether the dopants with which one lab found a high remanent polarisation (Y, La, Sr, Ba, Nd, Sm and Er) favour polar over monoclinic HfO2, at 6.25%, more than those with a low one (Al, Ga, In, Mg, Co and Ni): 42 of 42 pairs go the right way. This met our marks. The order within either group wasn't tested.", "Which way HfO2's phases move with more Y, Sr, Ba, Mg or Ce, against experiment: 5 of 6 go the right way. This met our marks. The wrong one is Mg's.", "Other dopants weren't checked, nor the effects of vacancies or strain.", "VASP's r²SCAN+rVV10 differs by 6% on 23 energies (of 36 meV per formula unit on average).", "In undoped crystals, on 33 energies (of 47 meV per formula unit on average), the differences from the RPA are 6% for r²SCAN+rVV10, 33% for r²SCAN, 13% for PBEsol, 35% for LDA and 50% for HSE06.", "A doped cell's stress-free phases are searched twice, the second time harder. So a lower form may remain.", "Another quasi-random arrangement of the dopants changed 84 energies between phases by 24% on average, and 28 meV per formula unit at most."], "energy_over_the_polar_phase_meV_per_formula_unit": {"monoclinic (P2₁/c)": {"r²SCAN+rVV10": -31.6, "r²SCAN": -47.4, "PBEsol": -49.6, "LDA": -36.8, "HSE06": -58.8, "methods_agree_on_the_sign": "yes"}, "antipolar orthorhombic (Pbca)": {"r²SCAN+rVV10": -14.0, "r²SCAN": -9.7, "PBEsol": -11.4, "LDA": -13.7, "HSE06": -6.9, "methods_agree_on_the_sign": "yes"}, "tetragonal (P4₂/nmc)": {"r²SCAN+rVV10": 25.7, "r²SCAN": 28.1, "PBEsol": 25.6, "LDA": 12.4, "HSE06": 29.3, "methods_agree_on_the_sign": "yes"}}, "lowest_of_these": {"r²SCAN+rVV10": "monoclinic", "r²SCAN": "monoclinic", "PBEsol": "monoclinic", "LDA": "monoclinic", "HSE06": "monoclinic"}, "r²SCAN+rVV10_over_the_polar_phase_in_two_other_quasi_random_arrangements_searched_once_meV_per_formula_unit": [{"monoclinic": -32.4, "antipolar": -15.2, "tetragonal": 25.1}, {"monoclinic": -32.3, "antipolar": -12.9, "tetragonal": 25.5}], "changes": {"from": "ZrO2, stress-free", "the monoclinic (P2₁/c) phase's energy over the polar phase's, in meV per formula unit": {"r²SCAN+rVV10": 2.6, "r²SCAN": 3.0, "PBEsol": 3.1, "LDA": 2.7, "HSE06": 3.9, "methods_agree_on_the_sign": "yes"}, "the antipolar orthorhombic (Pbca) phase's energy over the polar phase's, in meV per formula unit": {"r²SCAN+rVV10": -0.2, "r²SCAN": 0.3, "PBEsol": -0.2, "LDA": -0.5, "HSE06": 0.5, "methods_agree_on_the_sign": "too close to tell"}, "the tetragonal (P4₂/nmc) phase's energy over the polar phase's, in meV per formula unit": {"r²SCAN+rVV10": -1.1, "r²SCAN": -2.3, "PBEsol": -0.4, "LDA": 2.3, "HSE06": -2.4, "methods_agree_on_the_sign": "no"}, "the polar phase's gap, in eV": {"r²SCAN+rVV10": -0.83, "r²SCAN": -0.82, "PBEsol": -0.73, "LDA": -0.74, "HSE06": -0.86, "methods_agree_on_the_sign": "yes"}, "the polar phase's last filled and first empty levels, in eV": {"HSE06": [0.03, -0.83]}}, "phases": {"polar orthorhombic (Pca2₁)": {"search": "PET-MAD relaxed 51 starts, of which 51 kept this phase, and r²SCAN+rVV10 refined 2.", "r²SCAN+rVV10": {"a_b_c_A": [5.27, 5.057, 5.082], "volume_per_cation_site_A3": 33.86, "by_element": {"In": {"coordination": 6.6, "bond_A": 2.201, "bader_charge_e": 2.04}, "Zr": {"coordination": 6.7, "bond_A": 2.145, "bader_charge_e": 2.69}, "Nb": {"coordination": 6.4, "bond_A": 2.043, "bader_charge_e": 2.88}, "O": {"coordination": 3.4, "bond_A": 2.141, "bader_charge_e": -1.34}}, "mean_anion_shifts_from_fluorite_A": {"tetragonal_along_a": 0.36, "polar_along_c": 0.286, "antipolar_along_c": 0.281}, "rms_shift_from_the_pure_phase_A": 0.04}, "r²SCAN": {"a_b_c_A": [5.287, 5.068, 5.096]}, "PBEsol": {"a_b_c_A": [5.258, 5.048, 5.071]}, "LDA": {"a_b_c_A": [5.213, 5.013, 5.03]}, "gap_eV": {"r²SCAN+rVV10": 3.57, "r²SCAN": 3.58, "PBEsol": 3.14, "LDA": 3.16, "HSE06": 4.66}}, "monoclinic (P2₁/c)": {"search": "PET-MAD relaxed 51 starts, of which 51 kept this phase, and r²SCAN+rVV10 refined 2.", "r²SCAN+rVV10": {"a_b_c_A": [5.286, 5.123, 5.228], "angles_deg": [90.0, 90.0, 99.0], "volume_per_cation_site_A3": 34.95, "by_element": {"In": {"coordination": 6.6, "bond_A": 2.196, "bader_charge_e": 2.04}, "Zr": {"coordination": 6.7, "bond_A": 2.141, "bader_charge_e": 2.68}, "Nb": {"coordination": 6.4, "bond_A": 2.043, "bader_charge_e": 2.88}, "O": {"coordination": 3.4, "bond_A": 2.14, "bader_charge_e": -1.33}}}, "r²SCAN": {"a_b_c_A": [5.329, 5.149, 5.221], "angles_deg": [90.0, 90.0, 99.3]}, "PBEsol": {"a_b_c_A": [5.294, 5.124, 5.207], "angles_deg": [90.0, 90.0, 99.5]}, "LDA": {"a_b_c_A": [5.237, 5.08, 5.178], "angles_deg": [90.0, 90.0, 99.4]}, "gap_eV": {"r²SCAN+rVV10": 3.53, "r²SCAN": 3.48, "PBEsol": 3.07, "LDA": 3.12, "HSE06": 4.6}, "last_filled_and_first_empty_levels'_shifts_from_the_polar_phase_eV": {"HSE06": [0.0, -0.07]}}, "antipolar orthorhombic (Pbca)": {"search": "PET-MAD relaxed 51 starts, of which 51 kept this phase, and r²SCAN+rVV10 refined 2.", "r²SCAN+rVV10": {"a_b_c_A": [5.256, 5.029, 5.082], "volume_per_cation_site_A3": 33.58, "by_element": {"In": {"coordination": 6.8, "bond_A": 2.209, "bader_charge_e": 2.04}, "Zr": {"coordination": 6.8, "bond_A": 2.149, "bader_charge_e": 2.69}, "Nb": {"coordination": 6.6, "bond_A": 2.05, "bader_charge_e": 2.88}, "O": {"coordination": 3.4, "bond_A": 2.144, "bader_charge_e": -1.34}}}, "r²SCAN": {"a_b_c_A": [5.266, 5.041, 5.097]}, "PBEsol": {"a_b_c_A": [5.246, 5.019, 5.071]}, "LDA": {"a_b_c_A": [5.208, 4.983, 5.03]}, "gap_eV": {"r²SCAN+rVV10": 3.64, "r²SCAN": 3.62, "PBEsol": 3.2, "LDA": 3.23, "HSE06": 4.73}, "last_filled_and_first_empty_levels'_shifts_from_the_polar_phase_eV": {"HSE06": [-0.13, -0.05]}}, "tetragonal (P4₂/nmc)": {"search": "PET-MAD relaxed 51 starts, of which 51 kept this phase, and r²SCAN+rVV10 refined 2.", "r²SCAN+rVV10": {"a_b_c_A": [5.211, 5.082, 5.081], "volume_per_cation_site_A3": 33.64, "by_element": {"In": {"coordination": 6.1, "bond_A": 2.182, "bader_charge_e": 2.03}, "Zr": {"coordination": 6.6, "bond_A": 2.153, "bader_charge_e": 2.7}, "Nb": {"coordination": 4.3, "bond_A": 1.925, "bader_charge_e": 2.85}, "O": {"coordination": 3.2, "bond_A": 2.145, "bader_charge_e": -1.34}}, "rms_shift_from_the_pure_phase_A": 0.07, "share_of_Hf_and_Zr_with_eight_bonds_of_those_that_vacancies_allow": 1}, "r²SCAN": {"a_b_c_A": [5.238, 5.093, 5.092]}, "PBEsol": {"a_b_c_A": [5.19, 5.07, 5.07]}, "LDA": {"a_b_c_A": [5.12, 5.032, 5.033]}, "gap_eV": {"r²SCAN+rVV10": 3.86, "r²SCAN": 3.87, "PBEsol": 3.44, "LDA": 3.41, "HSE06": 4.95}, "last_filled_and_first_empty_levels'_shifts_from_the_polar_phase_eV": {"HSE06": [-0.17, 0.12]}}, "non-polar orthorhombic (Pbcn)": {"search": "PET-MAD relaxed 51 starts, of which 51 kept this phase, and r²SCAN+rVV10 refined 2.", "not_found": "In r²SCAN+rVV10 it relaxed to a structure nearer to the tetragonal phase. It ended 0.07 Å rms from the pure tetragonal phase, with 0 atoms over 0.7 Å from its sites, and 2% of the way to the antipolar phase. That end lies at +25.7 meV per formula unit from the polar phase."}}, "r²SCAN+rVV10_structure_of_the_polar_phase": {"cell_A": [[10.541, 0.0, 0.0], [0.0, 10.114, 0.0], [0.0, 0.0, 10.163]], "fractional_positions": {"In": "0.0152 0.0061 0.0030", "Zr": "0.0162 0.0086 0.4991; 0.9845 0.2405 0.2492; 0.9857 0.2395 0.7505; 0.0148 0.5084 0.0003; 0.0146 0.5087 0.5005; 0.9835 0.7430 0.2520; 0.9840 0.7433 0.7518; 0.2342 0.0100 0.2495; 0.2333 0.0079 0.7498; 0.2630 0.2396 0.9960; 0.2656 0.2414 0.5000; 0.2344 0.5084 0.7507; 0.2663 0.7433 0.9986; 0.2643 0.7417 0.5006; 0.5145 0.0094 0.0005; 0.5156 0.0070 0.5000; 0.4875 0.2417 0.2524; 0.4847 0.2408 0.7498; 0.5156 0.5085 0.9991; 0.5158 0.5069 0.5009; 0.4842 0.7418 0.2487; 0.4852 0.7413 0.7491; 0.7356 0.0092 0.2483; 0.7353 0.0091 0.7509; 0.7656 0.2412 0.9995; 0.7668 0.2415 0.5007; 0.7343 0.5095 0.2498; 0.7355 0.5083 0.7501; 0.7664 0.7428 0.9991; 0.7646 0.7419 0.5007", "Nb": "0.2334 0.5089 0.2490", "O": "0.1357 0.1507 0.1291; 0.1168 0.1454 0.3764; 0.1342 0.1435 0.6244; 0.1202 0.1480 0.8734; 0.0699 0.4160 0.1880; 0.1878 0.4130 0.4224; 0.0683 0.4083 0.6775; 0.1836 0.4110 0.9320; 0.1408 0.6393 0.1300; 0.1162 0.6422 0.3745; 0.1347 0.6432 0.6259; 0.1155 0.6432 0.8775; 0.0691 0.9080 0.1890; 0.1857 0.9109 0.4320; 0.0663 0.9093 0.6784; 0.1860 0.9074 0.9265; 0.3834 0.1139 0.1260; 0.3663 0.1060 0.3758; 0.3842 0.1064 0.6249; 0.3667 0.1048 0.8752; 0.3127 0.3532 0.1870; 0.4352 0.3382 0.4329; 0.3162 0.3403 0.6804; 0.4319 0.3404 0.9316; 0.3811 0.6025 0.1279; 0.3593 0.6019 0.3709; 0.3844 0.6055 0.6236; 0.3667 0.6063 0.8751; 0.3187 0.8427 0.1779; 0.4342 0.8365 0.4305; 0.3170 0.8392 0.6802; 0.4354 0.8389 0.9312; 0.6336 0.1452 0.1259; 0.6163 0.1438 0.3754; 0.6345 0.1437 0.6254; 0.6139 0.1443 0.8760; 0.5658 0.4093 0.1803; 0.6841 0.4090 0.4298; 0.5666 0.4095 0.6805; 0.6826 0.4100 0.9303; 0.6326 0.6441 0.1256; 0.6132 0.6427 0.3757; 0.6344 0.6430 0.6254; 0.6166 0.6444 0.8751; 0.5655 0.9113 0.1816; 0.6840 0.9101 0.4306; 0.5657 0.9098 0.6800; 0.6825 0.9118 0.9320; 0.8815 0.1074 0.1257; 0.8669 0.1067 0.3748; 0.8850 0.1055 0.6243; 0.8613 0.1122 0.8716; 0.8189 0.3427 0.1802; 0.9357 0.3398 0.4311; 0.8175 0.3409 0.6797; 0.9353 0.3410 0.9319; 0.8854 0.6073 0.1259; 0.8644 0.6056 0.3765; 0.8848 0.6065 0.6259; 0.8661 0.6034 0.8760; 0.8153 0.8393 0.1819; 0.9340 0.8387 0.4320; 0.8151 0.8399 0.6802; 0.9299 0.8363 0.9279"}}, "run_times": ["one phase's search with PET-MAD, and its r²SCAN+rVV10 relaxations in our DFT code, 20 runs (96 atoms): 118 to 609 s each on 8 vCPUs (AMD EPYC, Intel Xeon).", "tighter r²SCAN+rVV10 relaxations of the phases in our DFT code, 12 runs (96 atoms): 42 to 318 s each on 8 vCPUs (AMD EPYC, Intel Xeon).", "r²SCAN+rVV10 single points in our DFT code, with a search for lower electronic states and Bader charges (96 atoms): 1,560 s on 16 vCPUs (Intel Xeon).", "the phases, bands and saddle relaxed again in r²SCAN, in our DFT code, with steps from PET-MAD (96 atoms): 4,487 s on 8 vCPUs (Intel Xeon).", "tighter r²SCAN relaxations of the phases in our DFT code (96 atoms): 152 s on 8 vCPUs (AMD EPYC).", "r²SCAN single points in our DFT code, with a search for lower electronic states (96 atoms): 1,436 s on 8 vCPUs (AMD EPYC).", "the phases, bands and saddle relaxed again in PBEsol, in our DFT code, with steps from PET-MAD (96 atoms): 726 s on 8 vCPUs (AMD EPYC).", "tighter PBEsol relaxations of the phases in our DFT code (96 atoms): 358 s on 8 vCPUs (Intel Xeon).", "PBEsol single points in our DFT code, with a search for lower electronic states (96 atoms): 186 s on 8 vCPUs (AMD EPYC).", "the phases, bands and saddle relaxed again in LDA, in our DFT code, with steps from PET-MAD (96 atoms): 5,185 s on 8 vCPUs (Intel Xeon).", "tighter LDA relaxations of the phases in our DFT code (96 atoms): 317 s on 8 vCPUs (AMD EPYC).", "LDA single points in our DFT code, with a search for lower electronic states (96 atoms): 264 s on 8 vCPUs (Intel Xeon).", "HSE06 single points in our DFT code, with a search for lower electronic states (96 atoms): 1,696 s on 16 vCPUs (AMD EPYC).", "r²SCAN+rVV10 single points in our DFT code, with a search for lower electronic states, 3 runs (96 atoms): 118 to 182 s each on 16 vCPUs (Intel Xeon).", "HSE06 single points in our DFT code, with a search for lower electronic states (96 atoms): 61 s on one H100."]}